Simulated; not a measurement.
{"material": "amorphous Si₀.₇Hf₀.₃O₂ on InSb", "family": "amorphous insulators on silicon, germanium and other cubic channels", "design": {"channel": "InSb", "host": "Si", "guest": "Hf", "share": 0.3, "nitrogen": 0}, "what": "one periodic stack of amorphous Si₀.₇Hf₀.₃O₂ and InSb(001), with two interfaces", "formula": "Hf19In48O140Sb40Si45", "method": "A stack is periodic, with two abrupt interfaces on InSb(001), and has no native oxide, interlayer, hydrogen or fixed charge. Both of the channel's faces end in In. The insulator has just enough extra anions to take the electrons of the faces' cut bonds. The insulator was melted and quenched between the faces by the learned potential PET-MAD, with every mass set to 25 u, under restraints that keep the channel whole, its back bonds free of anions, the anions apart and the film unpolarised. Then r²SCAN relaxed it for up to about eight steps at one k-point, with the channel's inner planes held, and lined up the two sides by the potentials at their atoms. The insulator's edges are medians over 6 cells of the glass alone, which PET-MAD quenched and r²SCAN relaxed. They are from PBE0 with 1/ε∞ of exact exchange, in one snapshot of PET-MAD's zero-point and 300 K vibrations. The channel's edges are HSE06's at r²SCAN's lattice, with the valence edge raised as spin–orbit coupling raises r²SCAN's. The code is our DFT code, but for the channel's lattice and spin–orbit shift and the glass's ε∞, which are VASP's.", "check_against_measurements": {"summary": "This method failed its check, against internal photoemission from one group on 12 channels and photoemission from seven groups on silicon. Between channels, a change in the insulator's conduction edge over the channel's valence edge was 0.68 eV off (root mean square), where 0.5 was allowed and predicting no change gives 0.70. A change of insulator was 0.69 eV off for electrons, against 0.64, and 0.87 for holes, against 0.92. Without silica, both were about twice as far off as predicting no change. Against internal photoemission, the conduction edges of insulators other than silica lay 0.5 eV too low on silicon, on average, and 0.5 eV too high on germanium. Barriers for holes were 0.7 eV too high on average, and Al₂O₃'s and HfO₂'s on silicon 0.9 to 2.3 eV too high. Nine of the alloy channels weren't compared, SiGe among them. The channel's gap, which the barrier for electrons subtracts, is unchecked, as are the density, the permittivity and the bonds.", "properties": {}}, "caveats": ["The potential feels no long-range field, and it sets where the ions near the interface end up, and so the interface's dipole. Melting eight pairs again in r²SCAN moved their mean barriers by up to 0.7 eV, and the standard errors leave that out.", "A stack has a gap if r²SCAN gives it over 0.3 eV at its one k-point. The others are averaged in, and the mean is unsound if they are the majority.", "By our own rule, a cell is partly crystallised if its cations' strongest Bragg peak is over half a perfect crystal's. Glassy ones have 0.15 to 0.4 of it, and some lie between.", "The hybrid's gaps of these glasses can miss those of real films by about 2 eV either way. Silica's is 9.9 eV against a measured 8.9 (Afanas'ev and Stesmans, 2000)."], "caution": "Some of these results are doubtful; see the notes after them.", "this_stack": {"electron_barrier_ev": 4.571, "hole_barrier_ev": 3.858, "r2scan_gap_at_one_k_point_ev": 1.014}, "mean_of_all_stacks": {"electron_barrier_ev": 4.576, "hole_barrier_ev": 3.854, "percent_with_a_gap": 80.0}, "partly_crystallised": false, "strongest_bragg_peak_of_the_cations": 0.178, "mean_atom_of_the_channel_faces": {"bonds_to_insulator_anions": 2.125, "bonds_to_insulator_cations": 0.25, "bonds_along_the_face": 0.0, "share_with_under_four_bonds": 0.062}, "largest_force_left_ev_angstrom": 0.084, "quench_ps": 13.8, "structure_from_learned_potential": {"lattice_angstrom": [[13.113, 0.0, 0.0], [0.0, 13.113, 0.0], [0.0, 0.0, 36.205]], "sites_fractional": [["In", 0.9938, 0.9982, 0.466], ["In", 0.2765, 0.2744, 0.4474], ["In", 0.0383, 0.5458, 0.4511], ["In", 0.28, 0.764, 0.4408], ["In", 0.4699, 0.9969, 0.4438], ["In", 0.6875, 0.1801, 0.4555], ["In", 0.5577, 0.5282, 0.446], ["In", 0.768, 0.7592, 0.4428], ["Sb", 0.1214, 0.3781, 0.4086], ["Sb", 0.3683, 0.133, 0.3991], ["Sb", 0.126, 0.8898, 0.4112], ["Sb", 0.398, 0.6194, 0.4038], ["Sb", 0.6391, 0.3593, 0.4092], ["Sb", 0.87, 0.1145, 0.4119], ["Sb", 0.6244, 0.8826, 0.4063], ["Sb", 0.8916, 0.6263, 0.4027], ["In", 0.9921, 0.244, 0.3646], ["In", 0.2434, 0.9971, 0.3602], ["In", 0.0147, 0.7635, 0.3618], ["In", 0.2528, 0.4989, 0.3629], ["In", 0.5071, 0.2585, 0.3605], ["In", 0.7553, 0.0034, 0.3615], ["In", 0.5064, 0.7547, 0.3604], ["In", 0.7521, 0.4937, 0.3626], ["Sb", 0.125, 0.125, 0.3169], ["Sb", 0.375, 0.375, 0.3169], ["Sb", 0.125, 0.625, 0.3169], ["Sb", 0.375, 0.875, 0.3169], ["Sb", 0.625, 0.125, 0.3169], ["Sb", 0.875, 0.375, 0.3169], ["Sb", 0.625, 0.625, 0.3169], ["Sb", 0.875, 0.875, 0.3169], ["In", 0.0, 0.0, 0.2716], ["In", 0.25, 0.25, 0.2716], ["In", 0.0, 0.5, 0.2716], ["In", 0.25, 0.75, 0.2716], ["In", 0.5, 0.0, 0.2716], ["In", 0.75, 0.25, 0.2716], ["In", 0.5, 0.5, 0.2716], ["In", 0.75, 0.75, 0.2716], ["Sb", 0.125, 0.375, 0.2264], ["Sb", 0.375, 0.125, 0.2264], ["Sb", 0.125, 0.875, 0.2264], ["Sb", 0.375, 0.625, 0.2264], ["Sb", 0.625, 0.375, 0.2264], ["Sb", 0.875, 0.125, 0.2264], ["Sb", 0.625, 0.875, 0.2264], ["Sb", 0.875, 0.625, 0.2264], ["In", 0.0, 0.25, 0.1811], ["In", 0.25, 0.0, 0.1811], ["In", 0.0, 0.75, 0.1811], ["In", 0.25, 0.5, 0.1811], ["In", 0.5, 0.25, 0.1811], ["In", 0.75, 0.0, 0.1811], ["In", 0.5, 0.75, 0.1811], ["In", 0.75, 0.5, 0.1811], ["Sb", 0.125, 0.125, 0.1358], ["Sb", 0.375, 0.375, 0.1358], ["Sb", 0.125, 0.625, 0.1358], ["Sb", 0.375, 0.875, 0.1358], ["Sb", 0.625, 0.125, 0.1358], ["Sb", 0.875, 0.375, 0.1358], ["Sb", 0.625, 0.625, 0.1358], ["Sb", 0.875, 0.875, 0.1358], ["In", 0.9882, 0.0119, 0.0926], ["In", 0.2546, 0.2496, 0.0875], ["In", 0.9991, 0.4999, 0.0915], ["In", 0.2496, 0.7492, 0.0926], ["In", 0.5129, 0.9912, 0.0903], ["In", 0.7505, 0.251, 0.0928], ["In", 0.4865, 0.5072, 0.093], ["In", 0.7518, 0.7535, 0.0893], ["Sb", 0.1252, 0.3853, 0.0464], ["Sb", 0.4061, 0.1271, 0.0451], ["Sb", 0.1111, 0.8738, 0.054], ["Sb", 0.3878, 0.6451, 0.0473], ["Sb", 0.6264, 0.3868, 0.0531], ["Sb", 0.8749, 0.1365, 0.0457], ["Sb", 0.6492, 0.8861, 0.0387], ["Sb", 0.8846, 0.6322, 0.045], ["In", 0.0005, 0.2633, 0.0011], ["In", 0.2774, 0.9645, 0.0227], ["In", 0.0284, 0.7413, 0.0006], ["In", 0.2397, 0.5369, 0.0083], ["In", 0.5912, 0.2186, 0.0077], ["In", 0.7878, 0.0133, 0.9899], ["In", 0.5406, 0.7392, 0.9977], ["In", 0.7287, 0.5309, 0.0081], ["Si", 0.1685, 0.6636, 0.9307], ["O", 0.4874, 0.43, 0.76], ["O", 0.5053, 0.4648, 0.4925], ["Si", 0.9952, 0.3698, 0.9201], ["O", 0.7994, 0.3478, 0.674], ["O", 0.4612, 0.8656, 0.6797], ["O", 0.9608, 0.7749, 0.8428], ["Si", 0.9192, 0.0725, 0.7171], ["O", 0.4129, 0.2762, 0.7991], ["O", 0.4073, 0.8411, 0.4673], ["O", 0.4485, 0.4825, 0.6297], ["O", 0.1766, 0.1065, 0.7699], ["O", 0.2435, 0.9186, 0.8534], ["Si", 0.543, 0.4676, 0.8892], ["Si", 0.2843, 0.1772, 0.5793], ["O", 0.138, 0.6435, 0.9755], ["O", 0.8144, 0.6661, 0.9164], ["O", 0.3054, 0.5005, 0.483], ["Si", 0.5239, 0.9055, 0.9247], ["O", 0.603, 0.8218, 0.9417], ["Hf", 0.6512, 0.153, 0.9191], ["Si", 0.2182, 0.5068, 0.7509], ["Si", 0.7515, 0.9597, 0.7565], ["Si", 0.2555, 0.6899, 0.8084], ["O", 0.229, 0.5931, 0.7822], ["Hf", 0.8978, 0.7599, 0.793], ["Si", 0.7589, 0.3181, 0.7908], ["O", 0.8133, 0.6372, 0.8007], ["Si", 0.7508, 0.6011, 0.5054], ["Si", 0.2611, 0.7424, 0.5553], ["Si", 0.7658, 0.9578, 0.8739], ["O", 0.6832, 0.9091, 0.845], ["O", 0.9158, 0.5111, 0.7631], ["O", 0.9993, 0.7682, 0.7537], ["Si", 0.8944, 0.8038, 0.5095], ["O", 0.8251, 0.8644, 0.8919], ["Si", 0.2248, 0.9899, 0.612], ["Hf", 0.3966, 0.7983, 0.6342], ["O", 0.6881, 0.6082, 0.4662], ["Si", 0.5884, 0.833, 0.8517], ["Si", 0.5562, 0.5071, 0.6478], ["O", 0.9376, 0.9288, 0.6275], ["Si", 0.7563, 0.1152, 0.8211], ["O", 0.9027, 0.0908, 0.4983], ["O", 0.7615, 0.4202, 0.9716], ["Hf", 0.3343, 0.4323, 0.5963], ["O", 0.8138, 0.2225, 0.8104], ["O", 0.0621, 0.9674, 0.8089], ["O", 0.6461, 0.9247, 0.7384], ["Si", 0.3937, 0.397, 0.7854], ["O", 0.1903, 0.9763, 0.569], ["Si", 0.1479, 0.0883, 0.9598], ["O", 0.1072, 0.1508, 0.9943], ["O", 0.9268, 0.3059, 0.4922], ["Si", 0.9895, 0.9326, 0.939], ["Si", 0.2101, 0.5724, 0.4957], ["O", 0.4759, 0.5636, 0.8767], ["O", 0.8001, 0.7197, 0.5036], ["O", 0.2041, 0.1153, 0.8482], ["O", 0.2479, 0.7605, 0.9313], ["Hf", 0.5464, 0.2585, 0.8335], ["O", 0.1789, 0.6474, 0.4608], ["Si", 0.4718, 0.2853, 0.9262], ["O", 0.7313, 0.058, 0.7829], ["Si", 0.8639, 0.6877, 0.6132], ["O", 0.0217, 0.5018, 0.6313], ["Si", 0.8542, 0.3022, 0.7107], ["O", 0.377, 0.2247, 0.9433], ["O", 0.8422, 0.5185, 0.5095], ["O", 0.1643, 0.148, 0.922], ["O", 0.9606, 0.3591, 0.718], ["Si", 0.0815, 0.8205, 0.7257], ["O", 0.4855, 0.9264, 0.5334], ["Si", 0.1263, 0.0591, 0.5441], ["Si", 0.873, 0.2029, 0.5092], ["Hf", 0.9296, 0.7548, 0.8986], ["O", 0.3439, 0.7602, 0.7893], ["O", 0.9431, 0.7482, 0.5869], ["O", 0.5606, 0.1012, 0.4759], ["Si", 0.038, 0.7133, 0.5608], ["O", 0.2488, 0.6391, 0.5302], ["O", 0.0927, 0.4267, 0.9391], ["Si", 0.0234, 0.9437, 0.6587], ["O", 0.3105, 0.6393, 0.8449], ["Si", 0.9957, 0.4694, 0.7334], ["O", 0.9001, 0.8557, 0.4687], ["O", 0.8953, 0.0053, 0.9492], ["O", 0.7917, 0.4265, 0.809], ["O", 0.0286, 0.8457, 0.6862], ["O", 0.6535, 0.7427, 0.6769], ["O", 0.1141, 0.0238, 0.5016], ["O", 0.8244, 0.0435, 0.8482], ["O", 0.3692, 0.017, 0.4916], ["O", 0.6475, 0.6366, 0.9753], ["Si", 0.6414, 0.7278, 0.6332], ["Si", 0.0744, 0.4924, 0.5908], ["Si", 0.3438, 0.7916, 0.9576], ["O", 0.7587, 0.3816, 0.5661], ["Si", 0.4658, 0.7359, 0.789], ["O", 0.0913, 0.9775, 0.9575], ["O", 0.7106, 0.021, 0.9063], ["Si", 0.687, 0.3199, 0.6564], ["O", 0.1889, 0.1677, 0.5497], ["Si", 0.0883, 0.0207, 0.7692], ["O", 0.4048, 0.8949, 0.9411], ["O", 0.513, 0.2181, 0.89], ["Hf", 0.1012, 0.8708, 0.8466], ["O", 0.9222, 0.6683, 0.6517], ["Hf", 0.3809, 0.0745, 0.9395], ["O", 0.6907, 0.1305, 0.9741], ["Si", 0.3928, 0.4284, 0.5029], ["O", 0.9989, 0.5522, 0.7013], ["O", 0.0165, 0.4033, 0.5687], ["O", 0.2511, 0.3613, 0.9007], ["O", 0.3681, 0.3125, 0.4891], ["O", 0.4287, 0.7035, 0.9594], ["O", 0.2574, 0.109, 0.6156], ["O", 0.8804, 0.237, 0.5531], ["O", 0.1783, 0.7456, 0.7199], ["O", 0.5282, 0.8184, 0.8136], ["O", 0.3835, 0.4429, 0.5471], ["O", 0.2992, 0.8321, 0.5269], ["O", 0.6135, 0.3146, 0.692], ["Si", 0.4117, 0.572, 0.8388], ["O", 0.6176, 0.6009, 0.625], ["O", 0.8363, 0.5746, 0.5963], ["O", 0.9077, 0.4481, 0.9055], ["Hf", 0.2694, 0.184, 0.8013], ["O", 0.0687, 0.6902, 0.9068], ["O", 0.3055, 0.2897, 0.596], ["O", 0.3374, 0.7232, 0.5885], ["O", 0.5308, 0.0284, 0.937], ["O", 0.0171, 0.0664, 0.5652], ["O", 0.386, 0.4584, 0.824], ["O", 0.1058, 0.5064, 0.5], ["Hf", 0.6693, 0.678, 0.9204], ["O", 0.9976, 0.7396, 0.519], ["O", 0.6262, 0.729, 0.8715], ["O", 0.3849, 0.1379, 0.5583], ["O", 0.1288, 0.6497, 0.6595], ["O", 0.2248, 0.5619, 0.9162], ["Hf", 0.6105, 0.4258, 0.7311], ["O", 0.675, 0.5886, 0.5403], ["O", 0.9396, 0.3007, 0.9513], ["O", 0.2627, 0.0427, 0.9715], ["O", 0.5136, 0.8922, 0.8808], ["O", 0.3534, 0.0505, 0.89], ["Si", 0.387, 0.8993, 0.5075], ["O", 0.1562, 0.7516, 0.8198], ["O", 0.6947, 0.2355, 0.6254], ["O", 0.7103, 0.5212, 0.7529], ["O", 0.5647, 0.5193, 0.6912], ["O", 0.8062, 0.8688, 0.7799], ["Hf", 0.4926, 0.0799, 0.5285], ["O", 0.8703, 0.1826, 0.7081], ["O", 0.7768, 0.3257, 0.7457], ["O", 0.1221, 0.9279, 0.7423], ["O", 0.2915, 0.4088, 0.7608], ["O", 0.5083, 0.7325, 0.748], ["O", 0.5992, 0.1529, 0.5549], ["O", 0.6437, 0.4227, 0.6322], ["O", 0.6501, 0.149, 0.8425], ["O", 0.2434, 0.5571, 0.711], ["O", 0.9629, 0.8153, 0.9542], ["O", 0.9917, 0.0426, 0.6832], ["O", 0.9848, 0.0764, 0.755], ["Si", 0.019, 0.5944, 0.6607], ["Hf", 0.7705, 0.4074, 0.9201], ["O", 0.0505, 0.5942, 0.5672], ["O", 0.4832, 0.6249, 0.808], ["O", 0.0336, 0.3033, 0.8851], ["O", 0.7478, 0.2167, 0.5064], ["O", 0.5669, 0.263, 0.9535], ["O", 0.2786, 0.4361, 0.9687], ["Hf", 0.1698, 0.2506, 0.8785], ["O", 0.5441, 0.7811, 0.6159], ["O", 0.6354, 0.3049, 0.791], ["O", 0.0216, 0.9023, 0.8961], ["Hf", 0.9007, 0.9859, 0.5792], ["O", 0.8677, 0.8873, 0.5397], ["Hf", 0.5675, 0.8222, 0.711], ["O", 0.2069, 0.2954, 0.8271], ["Hf", 0.8984, 0.392, 0.537], ["Si", 0.222, 0.6656, 0.6892], ["Si", 0.2951, 0.0285, 0.8521], ["O", 0.7851, 0.0731, 0.5844], ["O", 0.8273, 0.9924, 0.7229], ["Hf", 0.7086, 0.512, 0.5849], ["O", 0.6497, 0.5142, 0.9073], ["O", 0.1336, 0.964, 0.6406], ["O", 0.106, 0.4573, 0.7517], ["Hf", 0.728, 0.2055, 0.5725], ["O", 0.3214, 0.703, 0.668], ["O", 0.3201, 0.9183, 0.6205], ["Si", 0.2156, 0.444, 0.9309], ["O", 0.1953, 0.4816, 0.5963], ["O", 0.4715, 0.4056, 0.9182], ["Si", 0.8045, 0.5268, 0.7815], ["O", 0.7543, 0.7458, 0.6147], ["O", 0.3113, 0.826, 0.9987], ["O", 0.3663, 0.0721, 0.8188], ["O", 0.7364, 0.2688, 0.9052], ["O", 0.5758, 0.3907, 0.8565], ["O", 0.1441, 0.7703, 0.5684]]}, "structure_after_r2scan": {"lattice_angstrom": [[13.113, 0.0, 0.0], [0.0, 13.113, 0.0], [0.0, 0.0, 36.205]], "sites_fractional": [["In", 0.9641, 0.0018, 0.4658], ["In", 0.2651, 0.2601, 0.4492], ["In", 0.03, 0.5384, 0.45], ["In", 0.2683, 0.7656, 0.4448], ["In", 0.4564, 0.9979, 0.4442], ["In", 0.6631, 0.1856, 0.4568], ["In", 0.5371, 0.5199, 0.4472], ["In", 0.7513, 0.7521, 0.4409], ["Sb", 0.1183, 0.3734, 0.409], ["Sb", 0.3591, 0.1305, 0.3975], ["Sb", 0.1153, 0.8896, 0.4139], ["Sb", 0.3879, 0.6244, 0.4057], ["Sb", 0.6288, 0.3602, 0.4088], ["Sb", 0.8537, 0.1214, 0.4124], ["Sb", 0.6151, 0.8837, 0.4069], ["Sb", 0.8845, 0.6252, 0.4031], ["In", 0.9886, 0.2416, 0.3649], ["In", 0.235, 0.9887, 0.3605], ["In", 0.0121, 0.761, 0.3626], ["In", 0.2509, 0.4973, 0.3638], ["In", 0.5023, 0.2543, 0.3601], ["In", 0.7509, 0.9993, 0.3617], ["In", 0.5027, 0.7517, 0.3606], ["In", 0.7495, 0.4918, 0.3628], ["Sb", 0.125, 0.125, 0.3169], ["Sb", 0.375, 0.375, 0.3169], ["Sb", 0.125, 0.625, 0.3169], ["Sb", 0.375, 0.875, 0.3169], ["Sb", 0.625, 0.125, 0.3169], ["Sb", 0.875, 0.375, 0.3169], ["Sb", 0.625, 0.625, 0.3169], ["Sb", 0.875, 0.875, 0.3169], ["In", 0.0, 0.0, 0.2716], ["In", 0.25, 0.25, 0.2716], ["In", 0.0, 0.5, 0.2716], ["In", 0.25, 0.75, 0.2716], ["In", 0.5, 0.0, 0.2716], ["In", 0.75, 0.25, 0.2716], ["In", 0.5, 0.5, 0.2716], ["In", 0.75, 0.75, 0.2716], ["Sb", 0.125, 0.375, 0.2264], ["Sb", 0.375, 0.125, 0.2264], ["Sb", 0.125, 0.875, 0.2264], ["Sb", 0.375, 0.625, 0.2264], ["Sb", 0.625, 0.375, 0.2264], ["Sb", 0.875, 0.125, 0.2264], ["Sb", 0.625, 0.875, 0.2264], ["Sb", 0.875, 0.625, 0.2264], ["In", 0.0, 0.25, 0.1811], ["In", 0.25, 0.0, 0.1811], ["In", 0.0, 0.75, 0.1811], ["In", 0.25, 0.5, 0.1811], ["In", 0.5, 0.25, 0.1811], ["In", 0.75, 0.0, 0.1811], ["In", 0.5, 0.75, 0.1811], ["In", 0.75, 0.5, 0.1811], ["Sb", 0.125, 0.125, 0.1358], ["Sb", 0.375, 0.375, 0.1358], ["Sb", 0.125, 0.625, 0.1358], ["Sb", 0.375, 0.875, 0.1358], ["Sb", 0.625, 0.125, 0.1358], ["Sb", 0.875, 0.375, 0.1358], ["Sb", 0.625, 0.625, 0.1358], ["Sb", 0.875, 0.875, 0.1358], ["In", 0.9914, 0.0087, 0.0918], ["In", 0.2482, 0.2547, 0.0886], ["In", 0.9919, 0.5067, 0.0913], ["In", 0.249, 0.7495, 0.0919], ["In", 0.5088, 0.9951, 0.0901], ["In", 0.7489, 0.2535, 0.0919], ["In", 0.4913, 0.5024, 0.0919], ["In", 0.7461, 0.7583, 0.0882], ["Sb", 0.1184, 0.3901, 0.0468], ["Sb", 0.3907, 0.1268, 0.0457], ["Sb", 0.1105, 0.8707, 0.0502], ["Sb", 0.3766, 0.6321, 0.0459], ["Sb", 0.6259, 0.3851, 0.0488], ["Sb", 0.8737, 0.1344, 0.0457], ["Sb", 0.6335, 0.8846, 0.0374], ["Sb", 0.8723, 0.6327, 0.0421], ["In", 0.9957, 0.2655, 0.0024], ["In", 0.2786, 0.9601, 0.0186], ["In", 0.0072, 0.7497, 0.9972], ["In", 0.2189, 0.5418, 0.0045], ["In", 0.5595, 0.2189, 0.0065], ["In", 0.766, 0.0208, 0.9918], ["In", 0.511, 0.7401, 0.998], ["In", 0.7134, 0.5378, 0.0023], ["Si", 0.1462, 0.6746, 0.9277], ["O", 0.4562, 0.4363, 0.7579], ["O", 0.491, 0.4506, 0.4938], ["Si", 0.9713, 0.3649, 0.9208], ["O", 0.7713, 0.3547, 0.6706], ["O", 0.4376, 0.8744, 0.6766], ["O", 0.9323, 0.7896, 0.8417], ["Si", 0.8885, 0.0792, 0.7124], ["O", 0.3833, 0.2844, 0.7977], ["O", 0.3954, 0.8548, 0.4686], ["O", 0.4188, 0.4851, 0.6298], ["O", 0.1339, 0.1216, 0.7653], ["O", 0.2172, 0.9251, 0.8525], ["Si", 0.5149, 0.482, 0.8863], ["Si", 0.2406, 0.1833, 0.5817], ["O", 0.1177, 0.6521, 0.9725], ["O", 0.7852, 0.6837, 0.9136], ["O", 0.2921, 0.4869, 0.4853], ["Si", 0.5059, 0.9244, 0.9195], ["O", 0.5859, 0.8444, 0.9378], ["Hf", 0.6277, 0.1611, 0.9198], ["Si", 0.1881, 0.5176, 0.7486], ["Si", 0.7261, 0.9674, 0.7504], ["Si", 0.2234, 0.7015, 0.8061], ["O", 0.1988, 0.606, 0.7789], ["Hf", 0.8727, 0.7714, 0.7912], ["Si", 0.7347, 0.3317, 0.7872], ["O", 0.7884, 0.6487, 0.7982], ["Si", 0.7299, 0.5955, 0.5037], ["Si", 0.2395, 0.7464, 0.552], ["Si", 0.7384, 0.9691, 0.8683], ["O", 0.6663, 0.9084, 0.8387], ["O", 0.8846, 0.5225, 0.7582], ["O", 0.9764, 0.7713, 0.7529], ["Si", 0.8671, 0.8043, 0.5082], ["O", 0.8023, 0.884, 0.8896], ["Si", 0.1905, 0.9901, 0.6108], ["Hf", 0.371, 0.8066, 0.6322], ["O", 0.6692, 0.6017, 0.4642], ["Si", 0.5652, 0.8416, 0.8475], ["Si", 0.5282, 0.5099, 0.6469], ["O", 0.8956, 0.9311, 0.627], ["Si", 0.7282, 0.1257, 0.8144], ["O", 0.8684, 0.0836, 0.5008], ["O", 0.7354, 0.4349, 0.9622], ["Hf", 0.3053, 0.4326, 0.5967], ["O", 0.7872, 0.2336, 0.8057], ["O", 0.0349, 0.9785, 0.8073], ["O", 0.6188, 0.9281, 0.7352], ["Si", 0.3623, 0.4049, 0.7834], ["O", 0.1658, 0.9796, 0.5666], ["Si", 0.1397, 0.0924, 0.9576], ["O", 0.1155, 0.1737, 0.9884], ["O", 0.9038, 0.2976, 0.4936], ["Si", 0.9609, 0.9501, 0.9378], ["Si", 0.1993, 0.5655, 0.4954], ["O", 0.4397, 0.5721, 0.8745], ["O", 0.7804, 0.7133, 0.5014], ["O", 0.1833, 0.1202, 0.8436], ["O", 0.2336, 0.7643, 0.9299], ["Hf", 0.5213, 0.2737, 0.83], ["O", 0.173, 0.637, 0.459], ["Si", 0.451, 0.2935, 0.9231], ["O", 0.7099, 0.0678, 0.7759], ["Si", 0.8374, 0.6915, 0.6111], ["O", 0.9999, 0.5097, 0.6288], ["Si", 0.8289, 0.3122, 0.7071], ["O", 0.3543, 0.2296, 0.9367], ["O", 0.8193, 0.5113, 0.5083], ["O", 0.1767, 0.1347, 0.9174], ["O", 0.9348, 0.3707, 0.7135], ["Si", 0.0529, 0.8278, 0.7239], ["O", 0.4476, 0.9488, 0.5361], ["Si", 0.0935, 0.0601, 0.5437], ["Si", 0.8461, 0.1979, 0.5114], ["Hf", 0.9014, 0.7717, 0.8975], ["O", 0.3123, 0.7731, 0.7881], ["O", 0.9195, 0.7518, 0.5855], ["O", 0.5355, 0.1071, 0.4764], ["Si", 0.0134, 0.7168, 0.5587], ["O", 0.2362, 0.6398, 0.5283], ["O", 0.0671, 0.4334, 0.9358], ["Si", 0.9867, 0.9456, 0.6563], ["O", 0.2758, 0.6482, 0.8424], ["Si", 0.9686, 0.4797, 0.7305], ["O", 0.8736, 0.8572, 0.4675], ["O", 0.863, 0.0182, 0.9475], ["O", 0.7702, 0.4378, 0.8066], ["O", 0.9919, 0.8519, 0.6858], ["O", 0.6241, 0.7425, 0.6752], ["O", 0.0849, 0.0312, 0.5006], ["O", 0.7945, 0.0559, 0.8427], ["O", 0.3372, 0.0293, 0.4895], ["O", 0.6294, 0.6501, 0.9743], ["Si", 0.6138, 0.7297, 0.6313], ["Si", 0.0501, 0.4985, 0.588], ["Si", 0.3393, 0.7959, 0.9502], ["O", 0.7338, 0.3825, 0.5665], ["Si", 0.4334, 0.7454, 0.7866], ["O", 0.059, 0.9991, 0.9579], ["O", 0.6745, 0.0326, 0.8987], ["Si", 0.6574, 0.3227, 0.6553], ["O", 0.1465, 0.1727, 0.5516], ["Si", 0.0536, 0.0284, 0.7664], ["O", 0.3835, 0.9029, 0.9313], ["O", 0.4977, 0.2322, 0.8866], ["Hf", 0.0733, 0.8826, 0.8454], ["O", 0.8948, 0.6727, 0.6497], ["Hf", 0.3439, 0.0813, 0.928], ["O", 0.6657, 0.1337, 0.974], ["Si", 0.3789, 0.414, 0.505], ["O", 0.9797, 0.563, 0.6988], ["O", 0.9941, 0.4048, 0.5679], ["O", 0.224, 0.3685, 0.8967], ["O", 0.3575, 0.296, 0.4919], ["O", 0.4283, 0.711, 0.9491], ["O", 0.2142, 0.1107, 0.6168], ["O", 0.8529, 0.2341, 0.555], ["O", 0.152, 0.7576, 0.7161], ["O", 0.5004, 0.8261, 0.8103], ["O", 0.3674, 0.4274, 0.5492], ["O", 0.2707, 0.8355, 0.5214], ["O", 0.5871, 0.3186, 0.6917], ["Si", 0.3772, 0.581, 0.8364], ["O", 0.5896, 0.6027, 0.6231], ["O", 0.81, 0.5785, 0.5941], ["O", 0.8845, 0.4371, 0.902], ["Hf", 0.2359, 0.1893, 0.7954], ["O", 0.0468, 0.7122, 0.9054], ["O", 0.2582, 0.2952, 0.5997], ["O", 0.3182, 0.7366, 0.5847], ["O", 0.4996, 0.0461, 0.9332], ["O", 0.9842, 0.0543, 0.5647], ["O", 0.3535, 0.4665, 0.8218], ["O", 0.0931, 0.5035, 0.5001], ["Hf", 0.6381, 0.6964, 0.9192], ["O", 0.9748, 0.7484, 0.5174], ["O", 0.5948, 0.7379, 0.869], ["O", 0.3429, 0.1502, 0.5603], ["O", 0.1029, 0.662, 0.6557], ["O", 0.1933, 0.5707, 0.9111], ["Hf", 0.5831, 0.4295, 0.7311], ["O", 0.652, 0.5855, 0.5382], ["O", 0.9241, 0.3038, 0.9553], ["O", 0.2477, 0.0324, 0.9682], ["O", 0.4997, 0.9128, 0.8754], ["O", 0.3498, 0.0635, 0.8761], ["Si", 0.3584, 0.9147, 0.5073], ["O", 0.1241, 0.7637, 0.8173], ["O", 0.6633, 0.2356, 0.6253], ["O", 0.679, 0.5308, 0.7522], ["O", 0.5394, 0.5222, 0.6901], ["O", 0.7869, 0.8796, 0.7733], ["Hf", 0.4508, 0.1021, 0.528], ["O", 0.8459, 0.1926, 0.7049], ["O", 0.753, 0.3387, 0.7422], ["O", 0.0925, 0.9355, 0.7405], ["O", 0.2613, 0.4193, 0.7584], ["O", 0.4726, 0.7405, 0.7451], ["O", 0.5599, 0.1723, 0.5537], ["O", 0.6133, 0.4242, 0.6307], ["O", 0.6186, 0.1599, 0.8323], ["O", 0.2121, 0.5664, 0.7083], ["O", 0.9371, 0.832, 0.9534], ["O", 0.9649, 0.0502, 0.6794], ["O", 0.9458, 0.074, 0.7519], ["Si", 0.995, 0.603, 0.6578], ["Hf", 0.7395, 0.4205, 0.9111], ["O", 0.0206, 0.5966, 0.5632], ["O", 0.4481, 0.6338, 0.8054], ["O", 0.0134, 0.2866, 0.8892], ["O", 0.7215, 0.2181, 0.5078], ["O", 0.5401, 0.2697, 0.9529], ["O", 0.2561, 0.4473, 0.9631], ["Hf", 0.1504, 0.2523, 0.8753], ["O", 0.5185, 0.7847, 0.6136], ["O", 0.6102, 0.3252, 0.7868], ["O", 0.9971, 0.9211, 0.8953], ["Hf", 0.8609, 0.9834, 0.5776], ["O", 0.8299, 0.8823, 0.5387], ["Hf", 0.5394, 0.8258, 0.7086], ["O", 0.1752, 0.299, 0.824], ["Hf", 0.8739, 0.3875, 0.5375], ["Si", 0.1948, 0.6752, 0.6861], ["Si", 0.2732, 0.0305, 0.8436], ["O", 0.7455, 0.0725, 0.5809], ["O", 0.7936, 0.0013, 0.7146], ["Hf", 0.6824, 0.5135, 0.5841], ["O", 0.619, 0.5334, 0.9038], ["O", 0.0953, 0.9551, 0.636], ["O", 0.0763, 0.467, 0.7507], ["Hf", 0.6943, 0.209, 0.572], ["O", 0.2961, 0.7094, 0.6651], ["O", 0.2887, 0.9246, 0.6208], ["Si", 0.1882, 0.453, 0.9263], ["O", 0.1724, 0.495, 0.5921], ["O", 0.4504, 0.4143, 0.916], ["Si", 0.7769, 0.5386, 0.7789], ["O", 0.7271, 0.7484, 0.613], ["O", 0.3285, 0.8267, 0.9938], ["O", 0.324, 0.0642, 0.8049], ["O", 0.7095, 0.2772, 0.9029], ["O", 0.5531, 0.4066, 0.8536], ["O", 0.1223, 0.7687, 0.5659]]}, "definitions": "The barrier for holes is the channel's valence edge less the insulator's, and that for electrons is the insulator's conduction edge less the channel's. By our own rule, the glass's valence edge passes over one filled level for every 20 anions, which in oxides usually puts it 0.2 to 0.7 eV under the highest, and with nitrogen can put it further. Its conduction edge passes over up to as many empty levels that are spread over fewer than ten atoms.", "notes_on_the_results": {"caveats": ["The channel has next to no gap in this calculation, and any that the real one has would lower the barrier for electrons."]}, "run_times": ["r²SCAN and HSE06 on the channel's crystal in our DFT code (8 atoms): 59 s on 16 vCPUs (AMD EPYC).", "melt, quench and vibrations of the glass with PET-MAD, 6 runs (111 atoms): 2,100 to 2,562 s each on 4 vCPUs (AMD EPYC).", "r²SCAN relaxation of the glass in our DFT code, 6 runs (111 atoms): 136 to 384 s each on 16 vCPUs (AMD EPYC, Intel Xeon).", "levels of the glass in our DFT code, once with HSE06 and twice with dielectric-dependent PBE0, 6 runs (111 atoms): 381 to 595 s each on 16 vCPUs (AMD EPYC, Intel Xeon).", "melt and quench of the insulator on the channel with PET-MAD, 10 runs (292 atoms): 833 to 1,866 s each on 16 vCPUs (AMD EPYC, Intel Xeon).", "r²SCAN relaxation of the stack in our DFT code, 10 runs (292 atoms): 406 to 2,003 s each on 16 vCPUs (AMD EPYC, Intel Xeon)."]}